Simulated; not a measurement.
{"formula": "Ca", "space_group": "Fm-3m", "property": "relaxed structure and ground state", "method": {"name": "PBE0", "program": "dft", "in_general": "The crystal is relaxed with density functional theory in a plane-wave PAW code, using PBE0, a hybrid functional with a quarter of exact exchange, with spin. DFT starts from a learned potential's guess (PET-MAD or PET-OMat) where that lies near the starting structure, and from the starting structure too where the guess goes far. A few collinear magnetic orders are tried wherever a moment survives, and the relaxation keeps the starting symmetry unless such an order lowers it. All this is at 0 K, for perfectly ordered crystals, without zero-point energy, spin–orbit coupling, a Hubbard U or long-range dispersion forces. Here r²SCAN relaxes each crystal first and searches its magnetic orders. PBE0 then relaxes it again on a coarser k-mesh, and its energy is corrected to the usual mesh by the change that r²SCAN shows between the two. In HSE06, where we tested it, that leaves an error of about 2 meV per atom in an insulator, and up to 20 in a metal. Where both functionals give a crystal no moments and a gap of over 0.15 eV, and r²SCAN shows that the coarser mesh displaces its structure, that is corrected in the same way."}, "notes": ["PBE0 began from r²SCAN's result, and ran on a coarser k-mesh. Its energy is corrected to the usual mesh by the change that r²SCAN shows between the two, which in a metal leaves it uncertain by 5 to 20 meV per atom."], "structure": {"cell": {"a": 5.591}, "sites": [["Ca", "4a", 0, 0, 0]], "relaxed_in": "PBE0", "starting_structure": "a measured one from the Crystallography Open Database", "before_relaxation": {"space_group": "Fm-3m", "cell": {"a": 5.588}, "sites": [["Ca", "4a", 0, 0, 0]]}}, "values": {"volume_Å3_per_atom": 43.69, "density_g_per_cm3": 1.52, "formation_energy_eV_per_atom": 0.0, "band_gap_eV": 0.0, "magnetic_order": "none"}, "measured": ["Measured at 299 K: a = 5.588 Å (Bernstein and Smith, Acta Crystallographica, 1959; COD 9011033). The relaxed volume is 0.2% larger."], "notes_on_the_results": {"notes": ["Relaxed Ca: space group Fm-3m, 1 atom in the primitive cell, 43.69 Å³ per atom, 1.52 g/cm³", "Neighbours: Ca has 12 Ca at 3.95 Å [cuboctahedron].", "Formation energy: 0.000 eV per atom, from fcc Ca (space group Fm-3m).", "Magnetism: no moments.", "r²SCAN had relaxed the crystal to 43.15 Å³ per atom.", "Band gap (PBE0): none, so it is a metal."]}, "run_times": {"this_calculation": ["r²SCAN single point, 3 runs (1 atom): from 1 s (6×6×6 k-mesh, spin-polarised) to 1 s (1,024 k-points) on 4 vCPUs (AMD EPYC), summing to 3 s.", "r²SCAN relaxation, 3 runs (1 atom): from 4 s (17×17×17 k-mesh, 4 steps) to 5 s (13×13×13 k-mesh, spin-polarised, 2 steps) on 4 vCPUs (AMD EPYC), summing to 14 s.", "PBE0 relaxation (1 atom, 1,024 k-points, 4 steps): 30 s on 16 vCPUs (AMD EPYC).", "Together these used 9.1 vCPU-minutes."]}}